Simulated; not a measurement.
{"fragment": "MoOBr2", "formula": "MoOBr2", "face": "hexagonal MoSi₂(10-11)", "about": "Part of a network of reactions for the thermal atomic layer deposition of MoSi2 on itself. The slab was cut from the crystal at rev-vdW-DF2's lattice (a = 4.612, c = 6.600 Å), and is 6.8 Å thick, with its lowest 45% of atoms held and Si outermost. In rev-vdW-DF2 it had the lowest surface energy, by only 0.7%, of 24 endings of 6 low-index faces that aren't polar, each in its smallest cell, at chemical potentials midway between those of the film's equilibria with its two neighbouring solids. In rev-vdW-DF2's tests of this slab with Cl, CO and an adatom, a finer k-mesh than the energies' moved an energy of adsorption by up to 0.02 eV (1.5%), a wider cell (where the site was the same) by 0.02 eV (1.3%), and more held layers by 0.03 eV (2.0%), where the percentages are of those energies' mean size. The solid MoSi2 of a cycle's reactions is the usual form, against which this one's static energy is +0.028 eV an atom in rev-vdW-DF2. The film is taken to be this form of the crystal, though it may grow in another, or be amorphous.", "method": "Plane-wave PAW DFT. rev-vdW-DF2 made the structures and vibrations, from starts that learned potentials proposed, and r²SCAN+rVV10, optB88-vdW and RPBE are single points on those structures. optB88-vdW is close kin to rev-vdW-DF2, so their agreement shows little, and RPBE has no dispersion, so it binds large fragments too weakly. A star marks what is adsorbed. Each fragment is alone in its cell on a clean face, where a film that grows is crowded and rough. Energies are electronic, with no zero-point energy unless they say so. The slab is Mo18Si42, with its lowest 27 atoms held, in a cell of 1.07 nm² by 22.5 Å, with a dipole correction. Its k-mesh is 2×2 shifted for structures and 3×3 for energies, which are extrapolated from a Gaussian smearing of 0.2 eV. Each energy had a search for lower electronic states. rev-vdW-DF2's also tested for a magnet, and the other methods have spin only where it found one. Free molecules and solids were relaxed in rev-vdW-DF2 too, in cells and meshes of their own, and each method has one cutoff for them and the slab. Atoms count as bonded within 1.22 times the sum of their covalent radii plus 0.1 Å, and hollows of different stacking aren't told apart. Wavenumbers are with the slab held still, so by the reduced mass the stretch of a bond to one of its atoms is too low, by up to about half where that atom is much the lighter.", "search": "The learned potential PET-MAD relaxed 112 starts, which were made by docking it at random sites. It then tried 64 changes to the lowest. Another learned potential relaxed 144 more starts. DFT relaxed 3 of the proposed structures.", "known_errors": ["Against 9 binding energies of H, O and small molecules on Ru, Rh and Ir, derived from measurements, the mean absolute error was 0.33 eV (29% of the mean size) in rev-vdW-DF2, 0.49 (43%) in r²SCAN+rVV10, 0.33 (29%) in optB88-vdW and 0.29 (25%) in RPBE. In rev-vdW-DF2, all of them were too strong. RPBE's error is mostly that of NH₃ and two alkanes, which it binds too weakly or not at all. In rev-vdW-DF2, 7 differences between them of over 0.2 eV (0.61 on average) were 25% off, and 100% had the right sign. So rev-vdW-DF2 missed our pass mark (0.2 eV and 25%, with differences under 50% off and 85% right in sign). Trends between faces are barely tested. No measured case had a halogen, a precursor or a large ligand, or was on Mo or a compound.", "In all 26 whole reactions that were checked against tabulated enthalpies (of metal halides, carbonyls and RuO₄), all four methods put the way from the gaseous precursor to the film too far uphill, by a mean 1.6 to 1.9 eV a molecule (47% to 57% of the mean size). Their spread doesn't show this error, and how it's shared among the steps is unknown.", "A random 75 early fragments were searched again, about three times as hard and from another seed. In rev-vdW-DF2 that found a state over 0.1 eV lower (3% of a mean formation energy) in 6 of them, by at most 0.8 eV. The larger ones among them had had about 50 to 65 starts on PET-MAD, where later ones have 112."], "first_starts_that_became_something_else_on_PET-MAD": {"MoOBr* + Br*": 15, "MoBr* + Br* + O*": 3}, "adsorption_energy_eV": {"reaction": "MoOBr2(g) → MoOBr2*", "unpaired_electrons_in_the_gas": 2, "rev-vdW-DF2": -4.46, "r²SCAN+rVV10": -4.48, "optB88-vdW": -4.45, "RPBE": -2.75, "range": "1.73 eV, 43% of their mean size (0.03 eV without RPBE)", "signs": "agree"}, "formation_energy_eV": {"reaction": "Mo(solid) + 2 HBr(g) + H2O(g) → MoOBr2* + 2 H2(g)", "rev-vdW-DF2": -3.53, "r²SCAN+rVV10": -3.69, "optB88-vdW": -3.83, "RPBE": -2.34, "range": "1.49 eV, 45% of their mean size (0.30 eV without RPBE)", "signs": "agree"}, "desorption": {"about": "Whole, by detailed balance with an ideal gas, assuming that every collision sticks with no barrier, on 15 sites a nm². It may react sooner. The adsorbate's atoms vibrate harmonically on a rigid slab, with imaginary modes and those under 50 cm⁻¹ raised to that, which understates the entropy of what is loosely bound.", "°C": [200, 300, 400], "rev-vdW-DF2_zero_point_change_on_adsorbing_eV": 0.04, "free_energy_of_adsorption_at_10_Pa_eV": {"rev-vdW-DF2": [-2.93, -2.62, -2.32], "r²SCAN+rVV10": [-2.95, -2.64, -2.34], "optB88-vdW": [-2.92, -2.62, -2.31], "RPBE": [-1.22, -0.92, -0.61]}, "log10_rate_constant_per_s": {"rev-vdW-DF2": [-27.5, -19.4, -13.8], "r²SCAN+rVV10": [-27.7, -19.6, -13.9], "optB88-vdW": [-27.4, -19.3, -13.7], "RPBE": [-9.3, -4.4, -1.0], "range": [18.4, 15.2, 12.9], "range_without_RPBE": [0.3, 0.3, 0.2]}}, "in_rev-vdW-DF2": {"bonded": "Mo to 2 Mo and 3 Si; Br to 1 Si; O to 1 Mo and 1 Si", "bonds_to_the_slab_Å": {"Mo1–Si(s)": [2.4, 2.8, 3.09], "Mo1–Mo(s)": [2.56, 2.75], "Br2–Si(s)": [2.49], "O4–Si(s)": [1.72], "O4–Mo(s)": [2.15]}, "own_bonds_Å": {"Mo1–Br2": 2.71, "Mo1–Br3": 2.5, "Mo1–O4": 2.02}, "bader_charge_e": -1.38, "bader_charges_e": {"Mo1": 0.91, "Br2": -0.5, "Br3": -0.45, "O4": -1.34}, "work_function_eV": {"clean": 5.07, "with_it": 5.36}, "d_band_centre_of_the_bonded_atoms_when_clean_eV": -0.19, "largest_move_of_a_slab_atom_Å": 0.45, "wavenumbers_cm-1": "38 49 65 99 114 134 170 219 254 339 388 612", "poses_and_their_eV_above_it_on_the_structures_mesh": [["Mo to 2 Mo and 3 Si; Br to 1 Si; O to 1 Mo and 1 Si", 0.0], ["Mo to 2 Mo and 3 Si; Br to 1 Si; O to 1 Mo and 1 Si", 0.71]], "structure_Å": "Mo1 0.00 0.00 0.67; Br2 -1.25 -2.02 1.97; Br3 1.06 0.69 2.83; O4 -1.86 0.76 0.51; Mo(s) 0.39 -1.06 -1.63; Mo(s) -0.98 1.84 -1.13; Si(s) -1.77 -2.27 -0.46; Si(s) 1.57 1.43 -0.45; Si(s) 2.43 -1.26 0.12; Si(s) -3.47 0.32 0.10"}, "run_times": ["a search for a fragment's poses with the learned potential PET-MAD (64 atoms): 517 s on 16 vCPUs (Intel Xeon).", "relaxations with a learned potential, and not DFT (64 atoms): 34 s on one shared H100.", "rev-vdW-DF2 relaxation of a slab, 4 runs (60 to 64 atoms): 35 to 199 s each on 16 vCPUs (AMD EPYC, Intel Xeon).", "rev-vdW-DF2 single point on a slab, with a search for lower electronic states, 3 runs (60 to 64 atoms): 17 to 202 s each on 16 vCPUs (AMD EPYC).", "r²SCAN+rVV10 single point on a slab, with a search for lower electronic states, 2 runs (60 to 64 atoms): 61 to 99 s each on 16 vCPUs (AMD EPYC, Intel Xeon).", "optB88-vdW single point on a slab, with a search for lower electronic states, 2 runs (60 to 64 atoms): 60 to 101 s each on 16 vCPUs (Intel Xeon).", "RPBE single point on a slab, with a search for lower electronic states, 2 runs (60 to 64 atoms): 34 to 59 s each on 16 vCPUs (Intel Xeon).", "rev-vdW-DF2 force constants of an adsorbate by finite differences in the DFT code (64 atoms): 180 s on 16 vCPUs (AMD EPYC)."]}